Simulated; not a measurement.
{"formula": "Ca2Cu", "space_group": "Pnma", "property": "surface energy and work function", "of": {"face": "(1 0 0)", "termination": "half a plane of Ca, with half a plane of Ca at 1.41 Å and Cu at 1.58 Å beneath it as cut"}, "method": {"name": "r²SCAN+rVV10 on a slab", "program": "dft", "known_error": "In our r²SCAN tests, work functions were 0.2 eV too low on average and up to 0.7 (37 faces of 16 crystals), and five elements' mean surface energies within 21% of measurement; compounds' are untested."}, "notes": ["The surface stress is rough: in our test on one face of a metal, it went from 0.8 to 1.9 N/m with the mesh and the thickness.", "Layers, chains or molecules can stay where the learned potential left them, with forces under the limit, so the outer atoms' moves are unsure.", "The cut isn't flat, but goes round some atoms.", "The cut breaks 20.1 Ca–Ca (3.72 to 3.83 Å) and 6.7 Ca–Cu (3.39 Å) bonds per nm², for the two new faces together.", "The slab is bare and stoichiometric. A learned potential (PET-OMat) chose its cut and starting positions, from which r²SCAN+rVV10 relaxed it. A reconstruction may have been missed, and no other thickness was tried."], "structure": {"cell": {"a": 6.053, "b": 4.128, "c": 14.454}, "sites": [["Ca", "4c", 0.1326, 0.25, 0.1646], ["Ca", "4c", 0.3649, 0.25, 0.909], ["Cu", "4c", 0.3952, 0.25, 0.5152]], "relaxed_in": "r²SCAN+rVV10", "starting_structure": "a calculated one from the Materials Project", "slab": {"atoms": 24, "thickness_A": 12.1, "surface_cell": {"a": 4.13, "b": 14.45, "gamma": 90.0}}}, "values": {"surface_energy_J_per_m2": 0.66, "work_function_eV": 2.71, "tensile_surface_stress_averaged_over_directions_N_per_m": 0.4, "outer_atoms_move_out_from_slab_middle_A": {"Ca": -0.19}}, "ground_state": {"method": "r²SCAN+rVV10", "program": "dft", "energy_above_hull_meV_per_atom": 0, "magnetic_order": "none"}, "notes_on_the_results": {"notes": ["Another cut of this face gives 0.72 J/m²."]}, "run_times": {"this_property": ["The learned potential PET-OMat, first guess at the structure, which DFT may not use (12 atoms): 17 s on 4 vCPUs (AMD EPYC).", "The learned potential PET-OMat, screening and relaxations of candidate slabs, 3 runs (at most 112 atoms): from 48 s (1 face) to 3.2 min (14 faces) on 16 vCPUs (AMD EPYC), summing to 4.8 min.", "r²SCAN+rVV10 relaxation in a fixed cell, 4 runs (cell with vacuum): from 26 s (12 atoms, 54 k-points, 4 steps) to 72 s (24 atoms, 27 k-points, 4 steps) on 16 vCPUs (AMD EPYC), summing to 2.9 min.", "r²SCAN+rVV10 single point, 7 runs: from 21 s (12 atoms, 630 k-points) to 96 s (24 atoms, 56 k-points, cell with vacuum) on 16 vCPUs (AMD EPYC), summing to 5.1 min.", "Together these used 3.4 vCPU-hours.", "These runs were for 4 cuts of its faces together."]}}